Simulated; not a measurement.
{"formula": "C10H6CuN6O8", "space_group": "P-1", "property": "band gap and magnetic moments under pressure", "method": {"name": "r²SCAN+rVV10, from cells of slightly less and more volume with the shape and atoms relaxed, at 0 K", "program": "dft", "known_error": "In our tests of r²SCAN on nine mostly stiff crystals without moments, the gap's dE/d ln V was on average 1.0 eV from the measured one and its dE/dP 7 meV per GPa, though a soft crystal's error per GPa can be many times that, and those tests say nothing of a magnet's slopes."}, "notes": ["Its molecules, chains or layers are only weakly bound to one another, so the modulus, and any slope per GPa, is rough.", "The remaining notes are on the crystal's structure and ground state.", "Without a U, the gap in r²SCAN+rVV10 of a compound with moments on an open d shell can be several times too narrow.", "r²SCAN+rVV10 can choose the wrong magnetic order, or give one to a crystal that really has none."], "caution": "Some of these results are doubtful; see the notes after them.", "structure": {"cell": {"a": 7.843, "b": 8.633, "c": 10.803, "alpha": 104.24, "beta": 104.03, "gamma": 106.09}, "sites": [["Cu", "2i", 0.0953, 0.1322, 0.4789], ["C", "2i", 0.2052, 0.8361, 0.4385], ["C", "2i", 0.214, 0.1232, 0.744], ["C", "2i", 0.2486, 0.5021, 0.4723], ["C", "2i", 0.3021, 0.0971, 0.9739], ["C", "2i", 0.3401, 0.758, 0.3941], ["C", "2i", 0.3468, 0.1837, 0.8863], ["C", "2i", 0.3516, 0.6468, 0.947], ["C", "2i", 0.3881, 0.7342, 0.8594], ["C", "2i", 0.4354, 0.1408, 0.0994], ["C", "2i", 0.4809, 0.6835, 0.0731], ["O", "2i", 0.0766, 0.7523, 0.4722], ["O", "2i", 0.0452, 0.5017, 0.8039], ["O", "2i", 0.0843, 0.9801, 0.7067], ["O", "2i", 0.142, 0.4225, 0.9753], ["O", "2i", 0.244, 0.9242, 0.1474], ["O", "2i", 0.2399, 0.9871, 0.4375], ["O", "2i", 0.2471, 0.2174, 0.6735], ["O", "2i", 0.4771, 0.9262, 0.7069], ["N", "2i", 0.1651, 0.5135, 0.9057], ["N", "2i", 0.246, 0.3445, 0.4288], ["N", "2i", 0.3045, 0.3317, 0.32], ["N", "2i", 0.3076, 0.5839, 0.3922], ["N", "2i", 0.3421, 0.4748, 0.2973], ["N", "2i", 0.3964, 0.04, 0.1873], ["H", "2i", 0.1679, -0.0053, 0.9426], ["H", "2i", 0.2066, 0.5556, 0.5555], ["H", "2i", 0.2817, 0.7101, 0.7651], ["H", "2i", 0.3269, 0.7582, 0.2915], ["H", "2i", 0.4458, 0.6134, 0.1396], ["H", "2i", 0.4831, 0.8402, 0.4604]], "relaxed_in": "r²SCAN+rVV10", "starting_structure": "a measured one from the Crystallography Open Database"}, "values": {"gap_slope_with_pressure_meV_per_GPa": -18.5, "gap_slope_with_log_volume_eV": 0.32, "least_direct_gap_slope_with_log_volume_eV": 0.4, "log_moment_slope_with_log_volume": null, "hydrostatic_bulk_modulus_GPa": 17.2}, "ground_state": {"method": "r²SCAN+rVV10", "program": "dft", "energy_above_hull_meV_per_atom": 438, "band_gap_eV": 1.54, "magnetic_order": "antiferromagnetic"}, "notes_on_the_results": {"notes": ["With 2% less and more volume (steps of 0.02 in ln V), and the shape and atoms relaxed, in the same magnetic order, the pressure changes by +0.38 and −0.31 GPa, which is a bulk modulus of 17.2 GPa. Each 1% of volume changes a by 0.15%, b by 0.12% and c by 0.52%, and the angles too.", "The r²SCAN+rVV10 gap changes by −6 meV when squeezed and by +6 meV when stretched, so dE/d ln V is 0.32 eV and dE/dP is −18.5 meV per GPa.", "The least direct gap changes by −7 meV when squeezed and by +9 meV when stretched, so its dE/d ln V is 0.40 eV and its dE/dP is −23.3 meV per GPa.", "The moments are too weak for a slope, at 0.035 μB per atom. From the squeezed cell to the stretched one, the integral of the spin density's size is 0.035, 0.035 and 0.035 μB per atom.", "A slope of under 1 eV in the volume is within the method's error, so even its sign is unsure.", "The remaining notes are on the crystal's structure and ground state.", "Its volume ends 7% smaller than in the measured structure from which it began. The calculation leaves out thermal and zero-point expansion."]}, "run_times": {"this_property": ["r²SCAN+rVV10 relaxation in a fixed cell, 11 runs (62 atoms, 75 k-points, spin-polarised): from 4.0 min (1 step) to 23 min (11 steps) on 16 vCPUs, summing to 2.2 h.", "r²SCAN+rVV10 single point with band energies, 3 runs (62 atoms, 75 k-points, bands at 66 k-points, spin-polarised): 2.9 to 4.5 min each on 16 vCPUs, summing to 11 min.", "Together these used 38 vCPU-hours."]}}